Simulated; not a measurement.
{"formula": "B4C", "space_group": "Cm", "property": "the cohesive energy, and the share of it that comes from correlation", "method": {"name": "AFQMC on cohesion, starting from the crystal as relaxed in r²SCAN", "program": "Our DFT code; VASP 6.6.1", "as_run": ["Our DFT code calculated the energy by auxiliary-field quantum Monte Carlo (AFQMC) for the structure that r²SCAN relaxed, in a supercell of 15 atoms at one k-point, with a basis made from PBEsol's orbitals. VASP carried it to the infinite crystal by the random-phase approximation (RPA) on Hartree–Fock orbitals."], "by_quantity": ["cohesive energy: AFQMC"], "in_general": "Auxiliary-field quantum Monte Carlo (AFQMC), without a constraint, in a supercell of up to 168 electrons, carried to the infinite crystal by Hartree–Fock and the random-phase approximation (RPA). It leaves out vibrations and spin–orbit coupling. Our DFT code does the random walk, with harder atomic datasets than a ground state's, at their own cutoff. VASP gives Hartree–Fock and the RPA. Our own scripts choose the supercells, extrapolate in the basis and the k-mesh, and add the parts.", "caveats": ["The error is judged from tests against measurements, the walk's noise and the supercell's shape.", "Real boron carbide has mostly B₁₁C icosahedra and C–B–C chains, and is rhombohedral because the C takes different places in different icosahedra. In this ordered monoclinic model it always takes the same."]}, "notes": ["Our DFT code calculated the energy by auxiliary-field quantum Monte Carlo (AFQMC) for the structure that r²SCAN relaxed, in a supercell of 15 atoms at one k-point, with a basis made from PBEsol's orbitals. VASP carried it to the infinite crystal by the random-phase approximation (RPA) on Hartree–Fock orbitals.", "The error is judged from tests against measurements, the walk's noise and the supercell's shape. Much of it cancels between two forms of one formula, whose corrections have differed by about 0.02 eV per atom in our runs. The walk had 156 orbitals, and was carried to a complete basis by walking with more for each electron in the same cell. The last part of that way is by a rule that we fitted on smaller crystals and free atoms. It adds 0.24 eV per atom to the crystal's energy, which the free atoms' calculated part largely cancels."], "structure": {"cell": {"a": 8.753, "b": 5.594, "c": 5.045, "beta": 118.8}, "sites": [["B", "2a", 0, 0, 0], ["B", "2a", 0.1852, 0, 0.6568], ["B", "2a", 0.3834, 0, 0.6312], ["B", "2a", 0.6939, 0, 0.8083], ["B", "4b", 0.0249, 0.1625, 0.324], ["B", "4b", 0.1327, 0.2568, 0.1185], ["B", "4b", 0.2509, 0.2543, 0.5141], ["B", "4b", 0.3566, 0.161, 0.304], ["C", "2a", 0.1965, 0, 0.9944], ["C", "2a", 0.5729, 0, 0.9232], ["C", "2a", 0.8177, 0, 0.701]], "relaxed_in": "r²SCAN", "starting_structure": "a calculated one from the Materials Project"}, "values": {"cohesive_energy_by_AFQMC_in_eV_per_atom": 6.43, "correction_by_AFQMC_to_the_cohesive_energy_in_eV_per_atom": -0.17, "share_of_the_cohesive_energy_that_comes_from_correlation_in_%": 26}, "notes_on_the_results": {"notes": ["Cohesive energy by AFQMC: 6.43 ± 0.07 eV per atom, from free atoms that are calculated in the same way, without zero-point motion.", "r²SCAN itself gives 6.60 eV per atom, so the correction by AFQMC is −0.17 ± 0.07.", "On the same structure, Hartree–Fock gives 4.77 eV per atom, and with the RPA's correlation on its orbitals it gives 6.20. The walk adds 0.23 to that, since the RPA overstates the free atoms' correlation more than the crystal's. So correlation gives 26 ± 1% of the cohesive energy."], "on_the_method": {"uncertainty_of_the_calculation": {"cohesive energy": "0.07 eV per atom"}}}, "run_times": {"this_calculation": ["Our DFT code, PBEsol ground state (15 atoms, 3×3×3 k-mesh): 2 s on 4 vCPUs (Intel Xeon).", "Our DFT code, free-projection AFQMC energy with its PBEsol orbitals (15 atoms, 1 k-point, 48 correlated electrons, 156 orbitals, statistical error of 0.4 meV per atom): 3.8 min on 16 vCPUs (AMD EPYC).", "Our DFT code, free-projection AFQMC energy with its PBEsol orbitals (15 atoms, 1 k-point, 48 correlated electrons, 288 orbitals, statistical error of 0.4 meV per atom): 22 min on 32 vCPUs (Intel Xeon)."]}}